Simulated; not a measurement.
{"step": "Si2H6* → 2 SiH3*", "covered_by": "hfac*, 3 in the cell, or 1.9 a nm²", "abbreviations": {"hfac": "hexafluoroacetylacetonate, C5HO2F6"}, "face": "Ir(111)", "about": "Part of a network of reactions for the thermal atomic layer deposition of Ir on itself. The slab was cut from the crystal at rev-vdW-DF2's lattice (a = 3.859 Å), and is 11.1 Å thick, with its lowest 67% of atoms held. In rev-vdW-DF2's tests of this slab with Cl, CO and an adatom, a finer k-mesh than the energies' moved an energy of adsorption by up to 0.02 eV (1.0%), a wider cell (where the site was the same) by 0.05 eV (2.3%), and more held layers by 0.06 eV (2.9%), where the percentages are of those energies' mean size.", "method": "Plane-wave PAW DFT in our DFT code. rev-vdW-DF2 made the structures and vibrations, from starts that learned potentials proposed, and r²SCAN+rVV10, optB88-vdW and RPBE are single points on those structures. optB88-vdW is close kin to rev-vdW-DF2, so their agreement shows little. RPBE has no dispersion, so it binds large fragments too weakly, to the slab and to each other. A star marks what is adsorbed. Energies are electronic, with no zero-point energy unless they say so. PET-MAD ran with D3 dispersion. The slab is Ir150, with its lowest 100 atoms held, in a cell of 1.61 nm² by 32.5 Å, with a dipole correction. Its k-mesh is 2×2 shifted for structures and 3×3 shifted for energies, which are extrapolated from a Gaussian smearing of 0.2 eV. Each energy had a search for lower electronic states. rev-vdW-DF2's also tested for a magnet, and the other methods have spin only where it found one. In a bond or a structure the slab's atoms are marked (s) and the layer's (l), and z is from the slab's highest atom under the layer alone. Atoms count as bonded within 1.22 times the sum of their covalent radii plus 0.1 Å, and hollows of different stacking aren't told apart. Wavenumbers are with the slab held still, so by the reduced mass the stretch of a bond to one of its atoms is too low, by up to about half where that atom is much the lighter. The layer is held still too, so the stretch of a heavy atom's bond to one of its light atoms can be several times too low. The layer's copies are spectators, and whatever the equation names is added to them. Every structure has that same count, which stay whole on the slab but are arranged anew, and its energy is taken against the layer alone, as its own search arranged it, which needn't be the lowest way. What is added can squeeze the spectators into the rest of a small cell, which can cost more than on a wide face at this coverage. Only a metal atom that is added, bare or in a complex, may bond to spectators, and not if one of its ligands is their like. Any other bond to one counts as another species, and so as another step. Whether such a layer would form, or last at a process's temperature, isn't tested here. Each reactant and product is at its lowest found, in a cell of its own with the whole layer. But Si2H6* was sought by landing the free molecule, so a lower form may lie behind a barrier. A path may pass through such a form, and the values still count from the given one.", "the_layer_alone_in_rev-vdW-DF2": {"copies_by_their_bonds": {"C to 1 Ir (×2); O to 1 Ir (×2)": 3}}, "search": "The learned potential PET-MAD began 36 scans and 80 guesses with the bonds half made, and refined the lowest.", "known_errors": ["Against 15 barriers of small molecules on Ru, Rh, Ir and NiAl, derived from measurements (three are those of functionals that match molecular beams, one of them RPBE), the mean absolute error was 0.41 eV (46% of the mean size) in rev-vdW-DF2, 0.50 (55%) in r²SCAN+rVV10, 0.35 (39%) in optB88-vdW and 0.16 (18%) in RPBE. On average rev-vdW-DF2 put the 7 from the gas 0.56 eV (77%) too low, the 5 splittings on the surface 0.29 eV (31%) too low and the 3 recombinations 0.28 eV (22%) too high. In rev-vdW-DF2, 29 differences between them of over 0.2 eV (0.87 on average) were 58% off, and 86% had the right sign. So rev-vdW-DF2 missed our pass mark (0.2 eV and 25%, with differences under 50% off and 85% right in sign). RPBE met it. Trends between faces are barely tested. No measured case had a halogen, a precursor or a large ligand, or was on Mo or a silicide.", "That check is of clean faces. Among spectators only two values were checked, water's binding among O on Ru and CO's barrier to burning among O on Rh (with 0.44 of a layer, against the measured 0.5), and the mean absolute error was 0.18 eV (20% of the mean size) in rev-vdW-DF2, 0.33 (37%) in r²SCAN+rVV10, 0.18 (21%) in optB88-vdW and 0.27 (30%) in RPBE. These are too few for a pass.", "A lower arrangement may exist. A fragment that is no step's reactant has seldom had such a start.", "Of 161 random states and tops on covered faces, a search twice as long from another seed found one lower by over 0.1 eV for 29 (18%), by 1.12 eV at most, and only a higher one for 25. It found one for 1 of the 2 that had none.", "In 14 random cases with no spin in the narrower cells, VASP's r²SCAN+rVV10 gave the saddles' heights over their two ends within 0.008 eV of this program's on average (1.0% of their mean size), and 0.04 eV at worst."], "outcome": "Its barrier is unknown, which doesn't show that the step is slow. The search with the potential found no path from these reactants to these products. That may mean that the layer leaves it no room or reacts with it, or only that the search failed.", "reaction_energy_eV": {"covered": {"rev-vdW-DF2": -2.95, "r²SCAN+rVV10": -3.66, "optB88-vdW": -2.67, "RPBE": -1.58, "range": "2.08 eV, 77% of their mean size (0.99 eV without RPBE)", "signs": "agree"}}, "doubts": ["Some of these results are doubtful; see the notes after them."], "notes_on_the_results": {"doubts": ["In rev-vdW-DF2 1 of 4 starts of Si2H6* didn't stay as they were. The lowest of those became SiH3Si* + 3 H*, 3.02 eV below the given state, which may be short-lived.", "On PET-MAD 37 of 56 starts of Si2H6* broke up, so it may split where it reaches the slab, as most of those starts put it in a ready hole in the layer. Its state is only the lowest that stayed whole.", "In rev-vdW-DF2 3 of 5 starts of SiH3* didn't stay as they were. The lowest of those became SiH* + 2 H*, 0.97 eV below the given state, which may be short-lived."]}, "run_times": ["a search for a fragment's layers with the learned potential PET-MAD (234 atoms): 5,997 s on 16 vCPUs (AMD EPYC).", "anneals by molecular dynamics, and relaxations with a learned potential, and not DFT (192 atoms): 169 s on one shared H100.", "relaxations with a learned potential, and not DFT (192 atoms): 3 s on one shared H100.", "rev-vdW-DF2 relaxation of a slab in our DFT code, 4 runs (192 atoms): 476 to 725 s each on 16 vCPUs (AMD EPYC).", "a run of our DFT code that needed more memory (192 atoms): 425 s on 16 vCPUs (AMD EPYC).", "a run of our DFT code that needed more memory (192 atoms): 1,212 s on 32 vCPUs (AMD EPYC).", "rev-vdW-DF2 single point on a slab in our DFT code, with a search for lower electronic states (192 atoms): 1,584 s on 60 vCPUs (Intel Xeon).", "a search for a fragment's poses with the learned potential PET-MAD (158 atoms): 569 s on 16 vCPUs (AMD EPYC).", "a search for a fragment's poses among spectators with the learned potential PET-MAD (200 atoms): 980 s on 16 vCPUs (AMD EPYC).", "a search for a step's saddles with the learned potential PET-MAD (200 atoms): 3,940 s on 16 vCPUs (Intel Xeon)."]}